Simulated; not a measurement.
{"formula": "Hf6NbSn2", "space_group": "P-62m", "property": "plasma frequency and Fermi velocity", "method": {"name": "r²SCAN", "program": "The DFT code and BoltzTraP2 26.3.1", "known_error": "In our tests on 28 metals, its plasma frequencies missed the measured ones by 13% in the median and were mostly too high, most of all in the magnets Fe and FeSn, at 1.7 and 2.6 times the measured."}, "notes": ["BoltzTraP2 interpolated the bands from 247 irreducible k-points. The sums over the Fermi surface are at 300 K, without spin–orbit coupling. The plasma frequency is Drude's, unscreened. All electrons are taken to have one mean free path λ, which isn't calculated. Correlations that make electrons heavier are left out."], "structure": {"cell": {"a": 7.668, "c": 3.893}, "sites": [["Hf", "3f", 0.3998, 0, 0], ["Hf", "3g", 0.7524, 0, 0.5], ["Nb", "1a", 0, 0, 0], ["Sn", "2d", "1/3", "2/3", 0.5]], "relaxed_in": "r²SCAN", "starting_structure": "a calculated one from the Alexandria database"}, "values": {"plasma_frequency_eV": 2.35, "rms_fermi_velocity_1e5_m_per_s": 3.16, "resistivity_times_mean_free_path_1e-16_ohm_m2": 30.1, "lowest_plasma_frequency_eV": 1.78, "highest_plasma_frequency_eV": 3.2, "resistivity_times_mean_free_path_along_best_axis_1e-16_ohm_m2": 16.3, "resistivity_times_mean_free_path_along_worst_axis_1e-16_ohm_m2": 52.1}, "ground_state": {"method": "r²SCAN", "program": "dft", "energy_above_hull_meV_per_atom": 57, "magnetic_order": "none"}, "notes_on_the_results": {"notes": ["The plasma frequency is 1.78 eV in the ab plane and 3.20 along c, with a root mean square of 2.35. On their own k-mesh, these sums have 0.47 states per eV and atom at the Fermi level.", "The resistivity times λ is 52.1 × 10⁻¹⁶ Ω m² in the ab plane and 16.3 along c, with a harmonic mean of 30.1."]}, "run_times": {"this_property": ["r²SCAN single point with band energies, 2 runs (9 atoms, 250 k-points): 60 s (bands at 49 k-points) and 91 s (bands at 108 k-points) on 4 vCPUs (Intel Xeon).", "r²SCAN single point with band energies, 3 runs (9 atoms, 250 k-points): from 16 s (bands at 247 k-points) to 83 s (bands at 320 k-points) on 16 vCPUs, summing to 2.4 min.", "BoltzTraP2, band interpolation and Boltzmann transport, 3 runs (9 atoms, 6 bands): from 5 s (49 irreducible k-points) to 5 s (247 irreducible k-points) on 4 vCPUs (AMD EPYC), summing to 15 s.", "Together these used 49 vCPU-minutes."]}}